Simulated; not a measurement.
{"formula": "NiGa", "space_group": "Pm-3m", "property": "surface energy and work function", "of": {"face": "(1 0 0)", "termination": "half a plane of Ga, with Ni at 1.44 Å beneath it as cut"}, "method": {"name": "r²SCAN on a slab", "program": "dft", "known_error": "In our r²SCAN tests, work functions were 0.2 eV too low on average and up to 0.7 (37 faces of 16 crystals), and five elements' mean surface energies within 21% of measurement; compounds' are untested."}, "notes": ["The slab has no spin, so any moment that Ni would take up at the face is left out.", "The surface stress is rough: in our test on one face of a metal, it went from 0.8 to 1.9 N/m with the mesh and the thickness.", "The cut leaves half of one plane on each side, and a face that ends in a whole plane can have very different values.", "The cut breaks 48.3 Ni–Ga (2.49 Å), 36.2 Ga–Ga (2.88 Å) and 12.1 Ni–Ni (2.88 Å) bonds per nm², for the two new faces together.", "The slab is bare and stoichiometric. A learned potential (PET-OMat) chose its cut and starting positions, from which r²SCAN relaxed it. A reconstruction may have been missed, and no other thickness was tried.", "The remaining notes are on the crystal's structure and ground state.", "A real form can lie above another if it is made at high pressure or temperature. DFT can also misrank two forms, as r²SCAN puts rutile above anatase, and hcp Co above bcc."], "structure": {"cell": {"a": 2.878}, "sites": [["Ni", "1a", 0, 0, 0], ["Ga", "1b", 0.5, 0.5, 0.5]], "relaxed_in": "r²SCAN", "starting_structure": "a measured one from the Crystallography Open Database", "slab": {"atoms": 20, "thickness_A": 14.4, "surface_cell": {"a": 4.07, "b": 4.07, "gamma": 90.0}}}, "values": {"surface_energy_J_per_m2": 1.79, "work_function_eV": 4.15, "tensile_surface_stress_averaged_over_directions_N_per_m": 2.5, "outer_atoms_move_out_from_slab_middle_A": {"Ga": -0.18}}, "ground_state": {"method": "r²SCAN", "program": "dft", "energy_above_hull_meV_per_atom": 41, "magnetic_order": "none"}, "notes_on_the_results": {"notes": ["Another cut of this face gives 1.88 J/m².", "The remaining notes are on the crystal's structure and ground state.", "The crystal lies 41 meV per atom above another structure of this formula, one built by analogy with a form of NiIn, in space group P6/mmm."]}, "run_times": {"this_property": ["The learned potential PET-OMat, first guess at the structure, which DFT may not use (2 atoms): 10 s on 4 vCPUs (AMD EPYC).", "The learned potential PET-OMat, screening and relaxations of candidate slabs, 3 runs (at most 112 atoms): from 25 s (1 face) to 57 s (7 faces) on 16 vCPUs, summing to 1.8 min.", "r²SCAN relaxation in a fixed cell (16 atoms, 117 k-points, cell with vacuum, 5 steps): 25 s on 4 vCPUs (AMD EPYC 9R45).", "r²SCAN relaxation in a fixed cell, 5 runs (cell with vacuum): from 16 s (20 atoms, 81 k-points, 4 steps) to 94 s (36 atoms, 54 k-points, 6 steps) on 16 vCPUs (AMD EPYC), summing to 3.3 min.", "r²SCAN single point, 6 runs: from 15 s (4 atoms, 4,508 k-points) to 2.2 min (16 atoms, 266 k-points, cell with vacuum) on 4 vCPUs, summing to 4.3 min.", "r²SCAN single point, 5 runs (cell with vacuum): from 16 s (20 atoms, 196 k-points) to 99 s (36 atoms, 112 k-points) on 16 vCPUs (AMD EPYC), summing to 4.1 min.", "Together these used 2.8 vCPU-hours.", "These runs were for 6 cuts of its faces together."]}}